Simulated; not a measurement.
{"step": "cyclo[CH2CH2CH2CH2CH]* → cyclo[CH2CH2CH2CHCH]* + H*", "face": "C54-TiSi₂(111)", "about": "Part of a network of reactions for the thermal atomic layer deposition of TiSi2 on itself. The slab was cut from the crystal at rev-vdW-DF2's lattice (a = 4.805, b = 8.267, c = 8.541 Å), and is 6.9 Å thick, with its lowest 42% of atoms held and Si outermost. In rev-vdW-DF2 it had the lowest surface energy of 26 endings of 9 low-index faces that aren't polar, each in its smallest cell, at chemical potentials midway between those of the film's equilibria with its two neighbouring solids. In rev-vdW-DF2's tests of this slab with Cl, CO and an adatom, a finer k-mesh than the energies' moved an energy of adsorption by up to 0.01 eV (1.1%), a wider cell (where the site was the same) by 0.006 eV (0.5%), and more held layers by 0.04 eV (3.5%), where the percentages are of those energies' mean size. The film is taken to be this form of the crystal, though it may grow in another, or be amorphous.", "method": "Plane-wave PAW DFT in our DFT code. rev-vdW-DF2 made the structures and vibrations, from starts that learned potentials proposed, and r²SCAN+rVV10, optB88-vdW and RPBE are single points on those structures. optB88-vdW is close kin to rev-vdW-DF2, so their agreement shows little, and RPBE has no dispersion, so it binds large fragments too weakly. A star marks what is adsorbed. Each fragment is alone in its cell on a clean face, where a film that grows is crowded and rough. Energies are electronic, with no zero-point energy unless they say so. The slab is Ti24Si48, with its lowest 30 atoms held, in a cell of 1.36 nm² by 25 Å, with a dipole correction. Its k-mesh is 2×2 shifted for structures and 3×3 for energies, which are extrapolated from a Gaussian smearing of 0.2 eV. Each energy had a search for lower electronic states. rev-vdW-DF2's also tested for a magnet, and the other methods have spin only where it found one. Wavenumbers are with the slab held still, so by the reduced mass the stretch of a bond to one of its atoms is too low, by up to about half where that atom is much the lighter. Reactants and products are each at their lowest found, and apart, from runs that aren't among those timed here. Atoms count as bonded within 1.22 times the sum of their covalent radii plus 0.1 Å, and hollows of different stacking aren't told apart.", "search": "The learned potential PET-MAD began 18 scans and 40 guesses with the bonds half made, and refined the lowest, which it also tried at 24 other places. Another learned potential climbed from 32 copies of the lowest tops. DFT tried 4 of the lowest paths, and a lower one may exist. Moves between sites and conformers are taken to be faster than the step. One calculator jumped between all these structures, which is the likely cause of any warning on its trajectory's energy.", "known_errors": ["Against 15 barriers of small molecules on Ru, Rh, Ir and NiAl, derived from measurements (three are those of functionals that match molecular beams, one of them RPBE), the mean absolute error was 0.41 eV (46% of the mean size) in rev-vdW-DF2, 0.50 (55%) in r²SCAN+rVV10, 0.35 (39%) in optB88-vdW and 0.16 (18%) in RPBE. On average rev-vdW-DF2 put the 7 from the gas 0.56 eV (77%) too low, the 5 splittings on the surface 0.29 eV (31%) too low and the 3 recombinations 0.28 eV (22%) too high. In rev-vdW-DF2, 29 differences between them of over 0.2 eV (0.87 on average) were 58% off, and 86% had the right sign. So rev-vdW-DF2 missed our pass mark (0.2 eV and 25%, with differences under 50% off and 85% right in sign). RPBE met it. Trends between faces are barely tested. No measured case had a halogen, a precursor or a large ligand, or was on Mo or a silicide.", "A random 162 steps were searched again on PET-MAD alone, about three times as hard and from another seed. In rev-vdW-DF2 its top was over 0.1 eV lower (about 14% of a typical barrier) in 24, and that much higher in 11. Only 10 of the lower ones were converged saddles that lead to the products, and those were at most 0.5 eV lower.", "As a test of the program alone, VASP made r²SCAN+rVV10 single points on the same structures for 1099 steps of smaller fragments without spin. Its barriers differed from our DFT code's by a mean 0.004 eV (0.6% of their mean size), and by at most 0.03."], "outcome": "The top is a saddle that was converged on DFT's forces, with a negative curvature along its mode. DFT relaxations from its two sides gave the structures before and after it. Those could stop at 0.05 eV/Å, so either may be a shelf and no true minimum.", "top_above_the_reactants_eV": {"rev-vdW-DF2": 1.22, "r²SCAN+rVV10": 1.35, "optB88-vdW": 1.23, "RPBE": 1.31, "range": "0.13 eV, 10% of their mean size (0.13 eV without RPBE)"}, "reaction_energy_eV": {"rev-vdW-DF2": 0.39, "r²SCAN+rVV10": 0.41, "optB88-vdW": 0.41, "RPBE": 0.69, "range": "0.30 eV, 63% of their mean size (0.02 eV without RPBE)", "signs": "agree"}, "rates": {"about": "By transition-state theory, at kT/h over the highest in free energy of the top and the two sides, with no tunnelling, diffusion or count of equivalent paths. Where two fragments meet, a constant is per site, and is to be multiplied by both coverages. The adsorbate's atoms vibrate harmonically on a rigid slab, with imaginary modes and those under 50 cm⁻¹ raised to that, which understates the entropy of what is loosely bound.", "°C": [200, 300, 400], "forward": {"rev-vdW-DF2_zero_point_change_to_the_top_eV": -0.2, "rev-vdW-DF2_prefactor_over_the_top_at_300_°C_per_s": "4.5e+12", "log10_rate_constant_per_s": {"rev-vdW-DF2": [1.7, 3.7, 5.1], "r²SCAN+rVV10": [0.4, 2.6, 4.2], "optB88-vdW": [1.7, 3.7, 5.1], "RPBE": [0.8, 2.9, 4.5], "range": [1.3, 1.1, 0.9], "range_without_RPBE": [1.3, 1.1, 0.9]}}, "backward": {"rev-vdW-DF2_zero_point_change_to_the_top_eV": -0.08, "rev-vdW-DF2_prefactor_over_the_top_at_300_°C_per_s": "2.4e+13", "log10_rate_constant_per_s": {"rev-vdW-DF2": [5.2, 6.7, 7.8], "r²SCAN+rVV10": [4.1, 5.8, 7.0], "optB88-vdW": [5.4, 6.8, 7.9], "RPBE": [7.5, 8.6, 9.4], "range": [3.4, 2.8, 2.4], "range_without_RPBE": [1.3, 1.0, 0.9]}}}, "in_rev-vdW-DF2": {"apart": {"cyclo[CH2CH2CH2CH2CH]*": "C to 1 Si; H to 1 Ti", "cyclo[CH2CH2CH2CHCH]*": "C to 1 Si and 1 Ti; C to 1 Si", "H*": "H to 1 Si and 1 Ti"}, "along_the_path": {"before": {"eV_against_the_top_on_the_structures_mesh": -1.11, "parting_C3–H4_Å": 1.1, "bonded": "C to 1 Si"}, "top": {"eV_against_the_top_on_the_structures_mesh": 0.0, "parting_C3–H4_Å": 1.8, "bonded": "C to 1 Si; H to 1 Si and 1 Ti"}, "after": {"eV_against_the_top_on_the_structures_mesh": -0.52, "parting_C3–H4_Å": 3.27, "bonded": "H to 1 Si and 1 Ti"}}, "at_the_top": {"bonds_to_the_slab_Å": {"C1–Si(s)": [2.07], "H4–Si(s)": [1.86], "H4–Ti(s)": [1.97]}, "own_bonds_Å": {"C1–C3": 1.44, "C3–C6": 1.5, "C6–C9": 1.54, "C1–C12": 1.53, "C9–C12": 1.54}, "bader_charge_e": -0.61, "bader_charges_e": {"C1": -0.42, "C3": -0.06, "C6": 0.04, "C9": 0.03, "C12": 0.04}, "work_function_eV": {"clean": 4.68, "with_it": 4.07}, "d_band_centre_of_the_bonded_atoms_when_clean_eV": 1.13, "largest_move_of_a_slab_atom_Å": 0.16, "wavenumbers_cm-1": "792i 57 75 100 123 191 234 315 439 560 621 727 819 830 868 889 908 914 946 990 1010 1042 1090 1137 1162 1199 1240 1254 1275 1305 1342 1407 1432 1442 2881 2916 2933 2952 2966 2979 3005 3103", "structure_Å": "C1 0.00 0.00 2.18; H2 -0.84 0.67 2.42; C3 -0.28 -1.41 2.23; H4 -0.11 -2.18 0.61; H5 -1.29 -1.80 2.28; C6 0.88 -2.14 2.85; H7 0.61 -2.34 3.91; H8 1.11 -3.12 2.40; C9 2.04 -1.12 2.78; H10 2.54 -1.21 1.80; H11 2.80 -1.28 3.55; C12 1.34 0.24 2.88; H13 1.15 0.50 3.94; H14 1.93 1.06 2.44; Si(s) 0.00 0.38 0.15; Ti(s) -1.23 -1.75 -0.96; Si(s) 0.69 -3.26 -0.66"}}, "run_times": ["a search for a fragment's poses with the learned potential PET-MAD (86 atoms): 630 s on 16 vCPUs (AMD EPYC).", "a search for a step's saddles with the learned potential PET-MAD (86 atoms): 726 s on 16 vCPUs (AMD EPYC).", "rev-vdW-DF2 search for a saddle and its ends in our DFT code, with the learned potential PET-MAD choosing the steps, 2 runs (86 atoms): 499 to 864 s each on 16 vCPUs (AMD EPYC).", "rev-vdW-DF2 relaxation of a slab in our DFT code (72 atoms): 25 s on 16 vCPUs (AMD EPYC).", "rev-vdW-DF2 single point on a slab in our DFT code, with a search for lower electronic states, 3 runs (72 to 86 atoms): 14 to 282 s each on 16 vCPUs (AMD EPYC).", "r²SCAN+rVV10 single point on a slab in our DFT code, with a search for lower electronic states, 2 runs (72 to 86 atoms): 85 to 199 s each on 16 vCPUs (AMD EPYC).", "optB88-vdW single point on a slab in our DFT code, with a search for lower electronic states, 2 runs (72 to 86 atoms): 27 to 45 s each on 16 vCPUs (AMD EPYC, Intel Xeon).", "RPBE single point on a slab in our DFT code, with a search for lower electronic states, 2 runs (72 to 86 atoms): 19 to 45 s each on 16 vCPUs (AMD EPYC).", "searches for saddles and their ends with a learned potential, and not DFT (86 atoms): 17 s on one shared H100.", "rev-vdW-DF2 force constants of an adsorbate by finite differences in our DFT code, 3 runs (86 atoms): 352 to 469 s each on 16 vCPUs (AMD EPYC)."]}